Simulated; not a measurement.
{"title": "A matched pair for the selective deposition of HfO₂: HfCl₄, with no inhibitor, on RuO₂(110) and on SiO₂", "precursor": "HfCl₄ [hafnium tetrachloride]", "series": ["Selective deposition: HfCl₄ [hafnium tetrachloride], with no inhibitor, on two surfaces. The first is each member in turn, and the second is amorphous SiO₂ with 4.1 OH per nm²", "Selective deposition: each precursor, with no inhibitor, on two surfaces. The first is bare RuO₂(110), and the second is amorphous SiO₂ with 4.1 OH per nm²"], "method": "Plane-wave PAW DFT, on periodic slabs. Learned potentials quenched any glass and proposed the poses and paths, and r²SCAN+rVV10 refined the lowest, so it gives the structures, bond lengths and charges. The other functionals' energies are single points on those structures, with hybrids only where the slab has a gap. A lower pose or path may exist, and only a few sorts of first reaction were searched.", "known_errors": "Such calculations failed our test of whether they predict a measured selectivity. A kinetic rule, which we fixed beforehand, turned their energies into a call of growth on one surface, on the other, or with no selectivity. It was right for 22 of 50 published cases (44%), where always saying “no selectivity” is right for 25. Of the 25 selective cases it got 6 and had 3 backwards, and it called 9 of the other 25 selective. Where all the functionals agreed it was right for 19 of 38. On 24 further cases it got 11, as does that same guess. This tests the slabs, the energies and that rule together, and says nothing of any one energy's accuracy. The simpler comparisons of rates that are given here weren't tested themselves, and neither they nor the methods' agreement should be read as a forecast of whether or where a film grows. Each surface is one small, ideal patch, which is taken to stay as it is. A rate is that of the most reactive site that was found, however scarce, so a face with few such sites can seem as reactive as one with many. Steps, grain boundaries, dirt, later reactions, the precursor's decomposition in the gas and the growth of nuclei are left out, so a ratio of first steps' rates isn't a film's selectivity. This method's transition states missed our check against measurements: r²SCAN+rVV10 put 18 of 19, mostly of small molecules on silicon and metals, lower against the gas than experiments do, and was off by 0.38 eV on average (76% of their mean size, or 3.7 decades in a rate at 250 °C), and rev-vdW-DF2 by 0.30 eV (59%). A second check judged r²SCAN+rVV10's mean errors by pass marks that we fixed beforehand. Its measurements are mostly of small molecules, and its desorptions mostly of weakly bound ones, near 200 K. The 55 free-energy barriers to desorption from metals were 22% off, mostly too high, which passes, but is no better than guessing one value for all (rev-vdW-DF2 was 30% off, mostly too low, and misses). Without Au and Ag r²SCAN+rVV10's error is 32%, which would miss. The 31 on bare oxides and graphite were 18% off, which passes (rev-vdW-DF2 was 29% off, and misses). The 20 prefactors of desorption were 1.5 decades off, mostly too high, which only just passes, but is no better than guessing one value for all. The 16 free-energy barriers to a first reaction on metals were 26% off, mostly too low, which misses (rev-vdW-DF2 was 26% off, mostly too low, and misses). The 14 free-energy barriers to a layer's decomposition on metals were 51% off, mostly too high, which misses, and is no better than guessing one value for all (rev-vdW-DF2 was 50% off, and misses). The worst was four times too high, in a perfect layer that left its fragments no free site, and 3 more layers gave no value. The 10 chances that a precursor reacts at a collision were 4.2 decades off, too high in 8, which misses, and is no better than guessing one value for all (rev-vdW-DF2 was 4.0 decades off, too high in 8, and misses). About half of those references are our estimates from the dose that saturates a face, whereas the calculation is for its best site. The 12 chances that H₂ or CH₄ reacts at a collision with a metal were 1.6 decades off, too high in 12, which passes (rev-vdW-DF2 was 1.0 decades off, too high in 10, and passes). The 43 full layers' densities were 27% off, which misses. On metals the outcome was right for 42 of 43 molecules that react on heating, and 18 of 27 that leave whole, which misses. Another 5 of its slowest cases hadn't ended. No rate was checked for a precursor of Mo, Ru or Hf, on a native oxide, or for any precursor on a layer. The SiO₂ slab isn't in its lowest form. The values here count from the slab as it was prepared, unless they say otherwise.", "definitions": "Energies are electronic ones, in eV, with no zero-point term. A binding energy, a top and a reaction energy count from the surface and the molecule apart, and are negative where they lie lower. A reaction's top is its highest saddle, or what stands in for one, and its products may lie higher still. Its barrier is that top above the whole molecule's bound state, as it's given. No barrier was searched between that state and the gas or a path's start, so the desorption barrier is taken as the binding's size. A reaction's values are those of the site where its path was followed, and its product may lie lower at another. A table of the fastest reaction's rates takes each method's own fastest at each temperature. A star marks what is bound to the surface, and ·H a molecule or ligand that has taken up a hydrogen.", "rates": {"about": "Rates are by transition-state theory, from each named method's energies on r²SCAN+rVV10's structures, with a value for each temperature. The spread is the range of the methods' logarithms. rev-vdW-DF2 and optB88-vdW are close kin, so their agreement shows little. Gases are ideal, with their translation, rigid rotation, symmetry number and spin. Calculated vibrations are r²SCAN+rVV10's harmonic ones, of the whole molecule and of the surface's light atoms that it engages. A small imaginary one counts as real, and any under 50 cm⁻¹ is raised to that. Every site is taken to cover 0.2 nm², to match the calculated one, to ignore its neighbours and to trap each molecule that strikes it while it's empty. Desorption follows from that by detailed balance. “At once” marks a constant over kT/h, about 10¹³ s⁻¹, where this theory fails and no spread is given. A reaction's rate is how fast an unreacted site is converted for good, if that were its only reaction. A product can fall back until its by-product leaves, or until a further step uses it up, which is assumed to take a second. Only the time that a site spends unreacted is counted, so a rate can exceed that step's. The rate includes the wait for a molecule, so it can't exceed the collisions, and methods that all reach that limit may still differ on the barrier. Tunnelling, other conformers and a weakly bound molecule's free gliding are left out, so the spread isn't the whole error. These are single steps on an ideal face, and not rates of growth.", "celsius": [150, 250, 350], "pressures_Pa": {"precursor": 10}}, "surfaces": {"RuO₂(110)": {"is": "bare RuO₂(110)", "note": "This slab's lowest state is magnetic in r²SCAN+rVV10, and more weakly so in RPBE, which wasn't checked against a measurement.", "work_function_eV": {"r²SCAN+rVV10": 5.67}}, "SiO₂": {"is": "amorphous SiO₂ with 4.1 OH per nm²", "note": "This is one patch of 1.5 nm² of one glass, whose sites differ from each other and from other patches'. It has strained small rings, and hollows about 5 Å deep.", "slab's_band_edges_from_the_vacuum_eV": {"r²SCAN+rVV10": {"highest_filled": -8.15, "lowest_empty": -1.93}, "HSE06-D3(BJ)": {"highest_filled": -9.09, "lowest_empty": -1.75}}}}, "precursor_on_the_clean_surfaces": {"RuO₂(110)": {"cell": "1.18 nm², 108 atoms before the gas, 3×3 k-points and 540 eV", "whole_molecule": {"held_by": "2 bonds between its Hf and the face's O and 2 bonds between its Cl and the face's Ru", "shortest_distances_Å": {"its Hf to the face's O": 2.07, "its Cl to the face's Ru": 2.38}, "its_most_stretched_bond": "Hf–Cl, by 19%", "bader_charge_of_the_bound_molecule_e": 0.2, "binding_energy_eV": {"r²SCAN+rVV10": -3.3, "rev-vdW-DF2": -3.07, "optB88-vdW": -3.25, "spread": "0.23 eV (7%)"}, "vibrations": "calculated", "desorption": {"log10_prefactor_per_second_at_250_C": 17.8, "log10_rate_constant_per_second": {"r²SCAN+rVV10": [-20.2, -12.9, -8.0], "rev-vdW-DF2": [-17.5, -10.7, -6.2], "optB88-vdW": [-19.6, -12.4, -7.6], "spread": [2.7, 2.2, 1.8]}}}, "fastest_reaction_by_r²SCAN+rVV10_at_250_C": {"equation": "HfCl₄ → HfCl₃* + Cl*", "sort": "scission of its Hf–Cl bond", "lengths_at_its_top_Å": {"Hf–Cl, parting": 2.7}, "bader_charge_of_the_gas's_atoms_at_its_end_e": 0.35, "barrier_eV": {"r²SCAN+rVV10": 0.14, "rev-vdW-DF2": 0.09, "optB88-vdW": 0.08, "spread": "0.06 eV (43%)"}, "top_eV": {"r²SCAN+rVV10": -3.16, "rev-vdW-DF2": -2.98, "optB88-vdW": -3.17, "spread": "0.19 eV (6%)"}, "reaction_energy_eV": {"r²SCAN+rVV10": -4.35, "rev-vdW-DF2": -4.0, "optB88-vdW": -4.16, "spread": "0.35 eV (8%)"}, "vibrations": "calculated", "log10_prefactor_per_second_at_250_C": 12.6}, "log10_rate_of_the_fastest_reaction_per_site_per_second": {"r²SCAN+rVV10": [4.2, 4.1, 4.1], "rev-vdW-DF2": [4.2, 4.1, 4.1], "optB88-vdW": [4.2, 4.1, 4.1], "spread": [0.0, 0.0, 0.0]}}, "SiO₂": {"cell": "1.45 nm², 101 atoms before the gas, 1×1 k-points and 540 eV", "whole_molecule": {"held_by": "2 bonds between its Hf and the face's O and 2 hydrogen bonds between its Cl and the face's H", "shortest_distances_Å": {"its Hf to the face's O": 2.32, "its Cl to the face's H": 2.36}, "its_most_stretched_bond": "Hf–Cl, by 6%", "bader_charge_of_the_bound_molecule_e": -0.04, "binding_energy_eV": {"r²SCAN+rVV10": -1.32, "rev-vdW-DF2": -1.03, "optB88-vdW": -1.28, "HSE06-D3(BJ)": -1.36, "ωB97M-V": -1.44, "spread": "0.41 eV (31%)"}, "vibrations": "calculated", "desorption": {"log10_prefactor_per_second_at_250_C": 17.4, "log10_rate_constant_per_second": {"r²SCAN+rVV10": [3.0, 5.7, 7.6], "rev-vdW-DF2": [6.4, 8.5, 9.9], "optB88-vdW": [3.5, 6.2, 8.0], "HSE06-D3(BJ)": [2.5, 5.4, 7.3], "ωB97M-V": [1.6, 4.6, 6.7], "spread": [4.8, 3.9, 3.2]}}}, "fastest_reaction_by_r²SCAN+rVV10_at_250_C": {"equation": "O–H* + HfCl₄ → O–HfCl₃* + HCl", "sort": "exchange of its Cl with the face's O–H", "lengths_at_its_top_Å": {"O–H, parting": 1.39, "H–Cl, forming": 1.43, "Hf–O, forming": 2.1}, "barrier_eV": {"r²SCAN+rVV10": 0.59, "rev-vdW-DF2": 0.57, "optB88-vdW": 0.59, "HSE06-D3(BJ)": 0.63, "ωB97M-V": 0.72, "spread": "0.15 eV (25%)"}, "top_eV": {"r²SCAN+rVV10": -0.73, "rev-vdW-DF2": -0.47, "optB88-vdW": -0.69, "HSE06-D3(BJ)": -0.73, "ωB97M-V": -0.72, "spread": "0.26 eV (36%)"}, "reaction_energy_with_the_by_product_in_the_gas_eV": {"r²SCAN+rVV10": -0.56, "rev-vdW-DF2": -0.43, "optB88-vdW": -0.59, "HSE06-D3(BJ)": -0.66, "ωB97M-V": -0.67, "spread": "0.24 eV (43%)"}, "desorption_barrier_of_the_by_product_eV": {"r²SCAN+rVV10": 0.5, "rev-vdW-DF2": 0.4, "optB88-vdW": 0.49, "HSE06-D3(BJ)": 0.43, "ωB97M-V": 0.49, "spread": "0.10 eV (20%)"}, "vibrations": "calculated", "log10_prefactor_per_second_at_250_C": 12.5}, "log10_rate_of_the_fastest_reaction_per_site_per_second": {"r²SCAN+rVV10": [4.2, 4.1, 4.0], "rev-vdW-DF2": [4.1, 3.7, 3.1], "optB88-vdW": [4.2, 4.1, 4.0], "HSE06-D3(BJ)": [4.2, 4.1, 4.0], "ωB97M-V": [4.1, 4.1, 4.0], "spread": [0.1, 0.4, 0.9]}}}, "comparison": {"about": "These are calculated steps on ideal slabs, and no forecast of whether or where a film grows, even where the methods agree. A rule that we built on such steps called 22 of 50 published cases of selective deposition rightly (44%), where always saying “no selectivity” gets 25. What follows comes from the same states as the rates above. The precursor's uptake is how often an empty site gains it for at least a second. Where the bound molecule stays that long, every collision is assumed to count, less any that a calculated saddle before that state turns back. Otherwise it's the collisions times the chance of its likeliest reaction that leaves its central atom there. It has a range where a product can fall back or carry that atom off, or where the whole molecule, if it ignored its neighbours, would fill most sites but leaves within a second, as the further step that uses that state up takes a second or no time. Where r²SCAN+rVV10 has a by-product leave within that second, its calculated exit is the further step, and gives no range.", "log10_of_the_precursor's_uptake_on_RuO₂(110)_over_that_on_SiO₂": {"r²SCAN+rVV10": [0.0, 0.0, 0.0], "rev-vdW-DF2": [0.1, 0.4, 1.0], "optB88-vdW": [0.0, 0.0, 0.1], "spread": [0.1, 0.4, 1.0]}, "at_250_C": "By r²SCAN+rVV10, on RuO₂(110) the precursor binds by 3.3 eV and stays, and is assumed to be taken up at every collision, which is an upper limit, as any barrier on its way in is left out. On SiO₂ the precursor is taken up by reacting (O–H* + HfCl₄ → O–HfCl₃* + HCl), at about 10^4 s⁻¹. Its calculated uptake is within tenfold on the two by all 3 methods. It's over 1 s⁻¹ on both by all 3 methods."}, "run_times": {"about": "Measured hours of all the calculations that this pair draws on, most of which other records share. A card is a GPU.", "programs": ["dft", "dft", "PET-MAD-S 1.6.0", "PET-OMat-S 1.0.0", "simple-dftd3 1.7"], "r²SCAN+rVV10": {"core_hours": 264.73}, "rev-vdW-DF2": {"core_hours": 24.4}, "optB88-vdW": {"core_hours": 64.18}, "HSE06-D3(BJ)": {"core_hours": 0.09, "card_hours": 0.02}, "ωB97M-V": {"core_hours": 0.2, "card_hours": 0.05}, "searches, and other runs": {"core_hours": 132.79, "card_hours": 0.03}}}